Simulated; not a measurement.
{"formula": "Ba2ZnSi2O7", "space_group": "C2/c", "property": "elastic stiffness", "method": {"name": "r²SCAN, from the stresses under strains of about 1% with the atoms relaxed, at 0 K", "program": "dft", "known_error": "In our tests of r²SCAN on semiconductors and insulators without moments, the bulk modulus was typically 6% from the measured one (167 crystals), and the shear modulus 4%, mostly too high (57)."}, "notes": ["The constants are the independent ones, in Voigt's notation, with x along a and y in the plane of a and b.", "The first three moduli are a polycrystal's, as Hill's means of Reuss's and Voigt's bounds, and they give the sound speeds and the Debye temperature. The hydrostatic bulk modulus is a single crystal's, in the limit of zero pressure. The minimum conductivity is Cahill's estimate of what vibrations alone would carry in the same solid fully disordered, at high temperature, and isn't the crystal's.", "An elastically stable crystal can still have unstable vibrations.", "The remaining notes are on the crystal's structure and ground state.", "The gap in r²SCAN is typically 20 to 30% too narrow, by our tests."], "values": {"bulk_modulus_GPa": 84.7, "shear_modulus_GPa": 36.3, "young_modulus_GPa": 95.4, "poisson_ratio": 0.31, "elastically_stable": true, "elastic_constants_GPa": {"C11": 167, "C12": 53.4, "C13": 59.7, "C22": 130, "C23": 50.8, "C33": 150, "C44": 29.2, "C55": 39.7, "C66": 30.4, "C15": -15.6, "C25": 4.9, "C35": -16.6, "C46": -9.3}, "density_g_per_cm3": 4.72, "hydrostatic_bulk_modulus_GPa": 83.4, "bulk_modulus_bounds_GPa": [83.4, 86.1], "shear_modulus_bounds_GPa": [33.9, 38.7], "universal_anisotropy_index": 0.74, "bulk_over_shear_modulus": 2.33, "young_moduli_along_x_y_z_GPa": [130, 101, 115], "linear_compressibilities_along_x_y_z_per_TPa": [3.27, 4.67, 4.05], "longitudinal_sound_speed_km_per_s": 5.31, "transverse_sound_speed_km_per_s": 2.77, "mean_sound_speed_km_per_s": 3.1, "debye_temperature_K": 376, "minimum_lattice_thermal_conductivity_W_per_m_K": 1.0}, "measured": ["Measured on Ba2ZnSi2O7 (C2/c): density 4.75 g/cm³ (Eu-doped)."], "structure": {"cell": {"a": 8.44, "b": 10.74, "c": 8.448, "beta": 111.07}, "sites": [["Ba", "8f", 0.2263, 0.0424, 0.4738], ["Zn", "4e", 0, 0.7416, 0.25], ["Si", "8f", 0.1141, 0.2816, 0.1371], ["O", "4e", 0, 0.3333, 0.25], ["O", "8f", 0.0286, 0.3525, 0.9555], ["O", "8f", 0.1093, 0.1323, 0.1322], ["O", "8f", 0.199, 0.1573, 0.7649]], "relaxed_in": "r²SCAN", "starting_structure": "a measured one from the Crystallography Open Database"}, "ground_state": {"method": "r²SCAN", "program": "dft", "energy_above_hull_meV_per_atom": 0, "magnetic_order": "none"}, "run_times": {"this_property": ["r²SCAN relaxation in a fixed cell for the elastic constants, 9 runs (24 atoms, 63 k-points): from 12 s (2 steps) to 41 s (6 steps) on 16 vCPUs, summing to 3.3 min."]}}